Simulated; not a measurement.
{"formula": "Bi", "space_group": "R-3m", "property": "sound speeds, the Debye temperature, and rough estimates of the thermal conductivity", "method": {"name": "Christoffel's equation for sound, starting from the crystal as relaxed in BEEF-vdW", "program": "VASP 6.6.1", "run_in": "BEEF-vdW", "by_quantity": ["Debye temperature, longitudinal speed of sound, transverse speed of sound: BEEF-vdW, from the elastic constants"], "in_general": "The elastic constants, from strained cells in the ground state's own method, give the speeds and the Debye temperature. Cahill's model gives the conductivity of a glass, and Slack's formula a rough one for the crystal, with no scattering calculated and the anharmonicity guessed from Poisson's ratio. In our test on 51 measured crystals, with r²SCAN's elastic constants, Slack's was typically off by a factor of 2.6, either way. The ground state's own program gives the stresses. Our own scripts fit the elastic constants to them, and apply the published formulas."}, "values": {"longitudinal_sound_speed_of_a_polycrystal_in_km/s": 2.12, "shear_sound_speed_of_a_polycrystal_in_km/s": 1.13, "Debye_mean_of_the_sound_speeds_in_km/s": 1.2, "highest_sound_speed_in_any_direction_in_km/s": 2.63, "lowest_sound_speed_in_any_direction_in_km/s": 0.85, "acoustic_impedance_of_a_polycrystal_in_MRayl": 18.9, "Debye_temperature_from_the_elastic_constants_in_K": 106, "least_lattice_thermal_conductivity_at_300_K_by_Cahill's_model_in_W/(m_K)": 0.21, "lattice_thermal_conductivity_at_300_K_by_Slack's_formula_in_W/(m_K)": 1.7}, "structure": {"cell": {"a": 4.624, "c": 12.593}, "sites": [["Bi", "6c", 0, 0, 0.2313]], "relaxed_in": "BEEF-vdW", "starting_structure": "a measured one from the Crystallography Open Database"}, "notes_on_the_results": {"notes": ["Sound, from the elastic constants by VASP's BEEF-vdW: in a polycrystal 2.12 km/s lengthwise and 1.13 in shear, from a bulk modulus of 24.8 GPa, a shear modulus of 11.5 GPa and a density of 8.93 g/cm³. Its acoustic impedance is 18.9 MRayl.", "The three waves' speeds in km/s are 2.57, 1.58 and 0.85 along a; 1.62, 1.01 and 1.01 along c. Over all directions they range from 0.85 to 2.63.", "Debye temperature: 106 K, from a mean speed of 1.20 km/s, which is over the single crystal's directions and weights the slowest waves most.", "Cahill's model gives 0.21 W/(m K) at 300 K for the conductivity that its lattice would have as a glass, which is roughly the least that it could have.", "Slack's formula gives 1.7 W/(m K) at 300 K, for 2 atoms in the primitive cell and a Grüneisen parameter of 1.77, which is only guessed from Poisson's ratio, 0.30. No scattering of phonons was calculated."]}, "run_times": {"this_calculation": ["The learned potential PET-OMat, finite-difference Hessian to precondition DFT's relaxation, 4 runs (2 atoms): 7 to 8 s each on 4 vCPUs (AMD EPYC), summing to 31 s.", "VASP, BEEF-vdW relaxation in a fixed cell for the elastic constants, 4 runs (2 atoms, 18×18×18 k-mesh): from 5.3 min (3 steps) to 10 min (4 steps) on 16 vCPUs, summing to 29 min.", "Together these used 7.8 vCPU-hours."]}}